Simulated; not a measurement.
{"property": "adsorption energy", "adsorbate": "CO", "adsorbate_name": "carbon monoxide", "adsorbate_formula": "CO", "surface": "Ir(111), with a quarter layer of O in fcc hollows (2×2)", "series": ["Adsorption of light diatomic gases on Ir(111), with a quarter layer of O in fcc hollows (2×2), changing the molecule", "Adsorption of CO on metals with adsorbed O, changing the metal, with its usual cover of O"], "definition": "The energy of the slab with one adsorbate, less those of the relaxed clean slab and the free adsorbate, so that a negative one means binding. It has no zero-point, thermal or spin–orbit term.", "method": "Plane-wave PAW DFT, with a dipole correction and Gaussian smearing of 0.2 eV, extrapolated to none. r²SCAN+rVV10 relaxed the slabs at a cutoff of 570 eV with a shifted 2×2 mesh, and their energies are single points with a shifted 3×3 mesh. rev-vdW-DF2, vdW-DF2 and RPBE each relaxed the lowest structure and its references again, with no search of its own (so a looser form may be lower in it) and with the slab scaled to its own lattice, at 510 eV (570 for vdW-DF2). The free adsorbate is in a box, at Γ with 0.01 eV of smearing. The DFT code's cutoffs are the middle of a smooth edge, and its single points have its search for lower electronic states. The slab's runs have no spin.", "slab": "The slab was cut from the bulk crystal, with 4 atomic layers. The lowest 2 are held at the bulk's places. Its cell has 64 Ir and 4 O, and one adsorbate on one side, which is 0.98 per nm².", "search": "The learned potential PET-MAD with D3 and another learned potential proposed poses from 208 starts and 24 further moves. DFT took a few steps in 10 trials, and went on to relax 4. The search was for the whole molecule, and didn't look for its reactions, whose products may lie much lower. Starts were put in contact, so a barrier may lie between the gas and a structure here.", "known_errors": "This sort of face wasn't checked against measurements. On others r²SCAN+rVV10 mostly bound small adsorbates too strongly, with mean errors of 23% for atoms, radicals and CO on bare metals, 31% for other molecules there and 41% on bare conducting compounds. Against the RPA on its own structures, on Cu, Ru, Mo and TiN, r²SCAN+rVV10 bound molecules more strongly by 0.42 eV on average (44%, in 38 cases), and atoms and radicals by 0.45 eV (12%, in 17). rev-vdW-DF2 did so by 21% and 13%. In 70 random cases, two searches that were at least as thorough as this one differed by over 0.05 eV in five (by up to 1.2 eV, or about 50%), and in a sixth only one of them found a minimum with the molecule whole. So a lower structure is missed in a few per cent or more. In 25 cases, 1.3 to 2 times the area moved the energy by 0.02 eV on average (1%), and 0.19 at most. On ten metallic faces two more held layers moved CO's and O's energies by 0.06 eV on average (2%), and by 0.13 at most. ", "adsorption_energy_eV": {"r²SCAN+rVV10": -2.39, "rev-vdW-DF2": -2.16, "vdW-DF2": -1.65, "RPBE": -1.75}, "agreement": "The 4 functionals agree on the sign. They span 0.74 eV, or 31% of r²SCAN+rVV10's value.", "log10_of_the_desorption_rate_per_s": {"about": "Only an estimate, which takes the binding energy for the barrier. Its prefactor of 1e15 per second is assumed, and could be off by two or three powers of ten. Each 0.1 eV of error in the energy is about another, and r²SCAN+rVV10 mostly binds too strongly, so the true rate is probably higher, and may lie outside the range. A reaction may come first.", "150 °C": {"r²SCAN+rVV10": -13, "range_over_the_functionals": [-13, -5]}, "300 °C": {"r²SCAN+rVV10": -6, "range_over_the_functionals": [-6, 0]}}, "in_r²SCAN+rVV10": {"geometry": {"about": "A bond here is a distance within 0.4 Å of the sum of two covalent radii, or 0.3 Å with H.", "binding": "Its C is bonded to 1 Ir of the surface.", "bonds_to_the_surface": {"adsorbate C to surface Ir": {"ang": [1.84], "bond_index_ICOBI": [1.02]}}, "height_of_its_lowest_C_over_the_outermost_O_ang": 0.78, "its_most_changed_bonds_free_and_adsorbed_ang": {"C–O": [[1.126, 1.145]]}, "largest_move_in_the_slab_but_for_H_ang": {"Ir": 0.21}, "shortest_distance_to_its_periodic_images_ang": 10.84}, "parts_of_the_energy_eV": {"straining_the_slab": 0.24, "straining_the_adsorbate": 0.02, "joining_the_two_in_those_shapes": -2.65}, "rVV10's_term_within_the_whole_eV": -0.18, "bader_charges_e": {"net_on_the_adsorbate's_atoms": -0.08, "at_its_closest_bonds_before_and_after": {"adsorbate C": [1.21, 1.07], "surface Ir": [-0.06, 0.12]}}, "dipole_of_the_free_adsorbate_debye": 0.18, "work_function_clean_and_covered_eV": [5.76, 5.85], "d_band_centre_of_the_clean_site_from_the_fermi_level_eV": {"Ir": -2.27}, "vibrations": {"about": "Harmonic and unscaled. The slab is fixed. Modes against the surface are rough, and those under 100 cm⁻¹ aren't listed.", "free_per_cm": [2196], "adsorbed_per_cm": [2078, 500, 478, 477], "change_of_zero_point_energy_on_adsorption_eV": 0.09}, "other_relaxed_structures": [{"binding": "Its C is bonded to 2 Ir of the surface.", "closest_bonds": ["adsorbate C to surface Ir (which had 1 O among its neighbours), 2.03 Å", "adsorbate C to surface Ir (which had 1 O among its neighbours), 2.03 Å"], "energy_from_the_same_zero_eV": -1.64}, {"binding": "It has become CO2 (with O from the slab, with no bond to the surface). Within the slab 3 Ir–O bonds opened.", "energy_from_the_same_zero_eV": -1.55}], "structure": {"about": "In Å, from the slab's nearest atom, with z along the outward normal.", "cell_ang": [[10.844, 0.0, 0.0], [-5.422, 9.391, 0.0], [0.0, 0.0, 25.0]], "adsorbate": ["C -0.01 0.00 1.84", "O -0.01 0.01 2.98"], "nearest_atoms_of_the_slab": ["Ir 0.00 0.00 0.00", "O -2.72 1.57 1.05", "O 0.00 -3.15 1.06", "O 2.72 1.57 1.06", "Ir -2.73 -0.07 -0.14", "Ir -1.30 2.40 -0.14", "Ir -1.42 -2.33 -0.14", "Ir 1.31 2.39 -0.14", "Ir 1.42 -2.33 -0.14", "Ir 2.73 -0.06 -0.14"]}}, "as_the_other_functionals_relaxed_it": {"rev-vdW-DF2": {"lattice_longer_by_percent": 0.6, "bond_from_its_C_to_Ir_ang": 1.85}, "vdW-DF2": {"lattice_longer_by_percent": 4.0, "bond_from_its_C_to_Ir_ang": 1.88}, "RPBE": {"lattice_longer_by_percent": 1.4, "bond_from_its_C_to_Ir_ang": 1.85}}, "orbital_levels_from_the_vacuum_eV": {"about": "An empty level within 1.2 eV of the vacuum is left out.", "r²SCAN+rVV10": {"free_adsorbate": {"highest_filled": -9.43, "lowest_empty": -1.61}}}, "runs_below": "They are those on the slab with its adsorbate, and any that ran out of memory. The references' had like inputs, and are left out with their warnings. The first steps were stopped after six on purpose, which the DFT code can call a failure.", "run_times": ["relaxations with a learned potential, and not DFT (70 atoms): 11 s on one shared H100.", "search for poses with the learned potential PET-MAD-S 1.6.0 and D3 (70 atoms): 640 s on 16 vCPUs (AMD EPYC).", "r²SCAN+rVV10 first steps from several poses in the DFT code, 3 runs (70 atoms): 279 to 873 s each on 8 vCPUs (AMD EPYC).", "r²SCAN+rVV10 relaxation, 3 runs (70 atoms): 108 to 666 s each on 8 vCPUs (AMD EPYC).", "r²SCAN+rVV10 forces at displaced structures, for vibrations, in the DFT code (70 atoms): 1,171 s on 8 vCPUs (AMD EPYC).", "r²SCAN+rVV10 single point, 3 runs (70 atoms): 439 to 876 s each on 8 vCPUs (AMD EPYC).", "rev-vdW-DF2 relaxation (70 atoms): 171 s on 8 vCPUs (AMD EPYC).", "rev-vdW-DF2 single point (70 atoms): 141 s on 8 vCPUs (AMD EPYC).", "vdW-DF2 relaxation (70 atoms): 253 s on 8 vCPUs (AMD EPYC).", "vdW-DF2 single point (70 atoms): 151 s on 8 vCPUs (AMD EPYC).", "RPBE relaxation (70 atoms): 123 s on 8 vCPUs (AMD EPYC).", "RPBE single point (70 atoms): 146 s on 8 vCPUs (AMD EPYC)."]}